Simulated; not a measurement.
{"reaction": "CoCl2 + H2 → CoHCl + HCl", "what": "Exchange of Cl in cobalt dichloride with H2, in the gas", "about": "Each species is calculated as one uncharged molecule in vacuum, in its lowest form found, whatever its form in a real solid, liquid or vapour. Molecules are chosen to fill series, and some have never been made.", "series": ["Exchange of X in CoX2 with H2, in the gas", "Exchange of Cl in CoCl2 with a co-reactant, in the gas"], "method": {"program": "The DFT code, in Gaussian basis sets, with all electrons and scalar relativity (X2C).", "structures": "Shapes, conformers and spins were searched with the learned potential OrbMol-v2. The lowest few of each spin were then relaxed in PBE0-D3(BJ), which also gave the harmonic vibrations. That used x2c-TZVPPall on C and H, and the energies' basis on other atoms.", "energies": "Single points on those structures, each with a search for lower electronic states, in x2c-TZVPPall (quadruple zeta from K on) with added diffuse functions, and with no counterpoise correction. Open shells are unrestricted, and so is a singlet where that lowers it. Each species has the spin that is lowest in ωB97M-V, which is the main method. ωB97M(2) is a double hybrid. Its second-order term can fail badly for a partly filled d shell, above all in the first row.", "CCSD(T)": "On restricted Hartree–Fock orbitals, in x2c-TZVPPall, plus MP2's change on going to x2c-QZVPPall with added diffuse functions. Hf to Hg instead have cc-pwCVTZ-PP and cc-pwCVQZ-PP, with core potentials. The valence is correlated, with any shells just under it, and the rest is frozen. It isn't extrapolated to a complete basis. Where CCSD(T)'s reference wasn't Hartree–Fock's lowest determinant, both runs of MP2 kept that reference, by maximum overlap. ", "thermal_terms": "An ideal gas at 1 bar, of rigid rotors with PBE0-D3(BJ)'s unscaled harmonic vibrations. The entropy of modes under about 100 cm⁻¹ is damped by Grimme's formula. Only one conformer counts, so entropies and free energies of floppy molecules are rough. All the methods share these terms, and the spin–orbit shift.", "charges_and_bond_orders": "Intrinsic charges and spin populations come from the DFT code's own form of intrinsic atomic orbitals, and bond orders are Wiberg–Mayer indices in similar orbitals.", "spin_orbit_coupling": "Only degenerate radicals' first-order lowering is counted, from their PBE0 orbitals, or for a free atom from the DFT code's built-in PBE atom."}, "check_against_measurements": "This reaction counts as unchecked, as the check had too few cases like it. On 30 measured exchange enthalpies (nearly all the mean, per ligand, of replacing all of a centre's halides, methyls or hydrides with HF or water), ωB97M-V is off by a mean of 5 kJ/mol (11%), and passes the marks that were set beforehand.", "check_of_the_search": "Of 139 random reactions that were searched again, with 2.5 times the effort and other random starts, 0 of 263 species and 2 of 32 saddles came out over 4 kJ/mol lower. The largest fall in a barrier was 41 kJ/mol (13%). The reaction enthalpies moved by a mean of 0.1 kJ/mol (0.04%). That leaves out 1 whose repeat hadn't ended.", "doubts": ["Some of these results are doubtful; see the notes after them."], "products_less_reactants": {"enthalpy_at_298_K_kJ_per_mol": {"ωB97M-V": 146.1, "PBE0-D3(BJ)": 142.1, "r²SCAN-D4": 162.2, "ωB97M(2)": 151.6, "CCSD(T)": 143.7}, "agreement": "The 5 values agree on its sign. They span 20 kJ/mol, or 14% of ωB97M-V's.", "its_parts_kJ_per_mol": {"ωB97M-V electronic energy": 149.4, "spin–orbit shift": -3.1, "PBE0-D3(BJ) zero-point energy": 2.7, "heating to 298 K": -3.0}, "PBE0-D3(BJ)_entropy_at_298_K_J_per_mol_K": 28, "ωB97M-V_Gibbs_energy_at_1_bar_kJ_per_mol": {"298 K": 138, "500 K": 131, "700 K": 125}, "D3(BJ)_dispersion's_part_of_PBE0's_value_kJ_per_mol": 2.0}, "barrier": {"path": "One step, in the reactant's spin, in which one molecule of the co-reactant binds to the centre, and passes a hydrogen to the leaving ligand's donor atom. No other mechanism was searched, and one may be faster. Oxidative addition followed by reductive elimination, a common path on a centre with d electrons to spare, wasn't searched.", "search": "It's the lowest found in 16 tries with the learned potential OrbMol-v2, refined in PBE0-D3(BJ). It was followed downhill to both sides in PBE0-D3(BJ) too.", "check_against_measurements": "This kind of step is unchecked, as the check had no such case. A check on 9 measured activation energies (of β-hydride elimination from alkyls of B, Al and Ga, and of the decay of SiH4, Si2H6 and GeH4) missed its marks, as only 5 gave a saddle in PBE0. With ωB97M-V added for such saddles, 9 of the same cases give one, and ωB97M-V is off by a mean of 10 kJ/mol (6.3%), and most on Si2H6, whose saddle lies under its products. Its changes between like molecules are 83% off, and too few are clear for a verdict.", "notes": ["In enthalpy the saddle lies below the separate products, so parting those takes more than this barrier."], "from_the_separate_reactants_to_the_saddle_without_tunnelling": {"enthalpy_at_298_K_kJ_per_mol": {"ωB97M-V": 131.1, "PBE0-D3(BJ)": 123.0, "r²SCAN-D4": 132.3, "ωB97M(2)": 135.5, "CCSD(T)": 130.8}, "agreement": "The 5 values agree on its sign. They span 12 kJ/mol, or 10% of ωB97M-V's.", "its_parts_kJ_per_mol": {"ωB97M-V electronic energy": 127.1, "spin–orbit shift": 6.2, "PBE0-D3(BJ) zero-point energy": 5.6, "heating to 298 K": -7.8}, "PBE0-D3(BJ)_entropy_at_298_K_J_per_mol_K": -87, "ωB97M-V_Gibbs_energy_at_1_bar_kJ_per_mol": {"298 K": 157, "500 K": 175, "700 K": 194}, "D3(BJ)_dispersion's_part_of_PBE0's_value_kJ_per_mol": -2.9}, "saddle_in_PBE0-D3(BJ)": {"imaginary_wavenumber_cm⁻¹": 148, "breaking": [{"bond": "H–H", "length_Å": 1.656, "order": 0.1}, {"bond": "Co–Cl", "length_Å": 2.579, "order": 0.19}], "forming": [{"bond": "Cl–H", "length_Å": 1.329, "order": 0.79}, {"bond": "Co–H", "length_Å": 1.6, "order": 0.54}], "moving_hydrogen's_intrinsic_charge_e": 0.23, "centre's_intrinsic_charge_e": 1.15, "atoms_Å": "Co 0.000 0.000 0.000; Cl 0.913 -0.461 1.874; Cl -2.569 0.230 0.014; H -0.235 0.333 -1.547; H -1.821 0.381 -1.075"}}, "rates": {"method": "Transition-state theory for this one path, with no tunnelling or recrossing, for a free precursor molecule in 100 Pa of the co-reactant. It's capped where the step or its reverse would outrun the collisions of hard spheres 5 Å across. Oxidative addition followed by reductive elimination, a common path on a centre with d electrons to spare, wasn't searched. It's the forward rate alone, in the high-pressure limit, so a small molecule at a reactor's pressure can be far slower, and a surface far faster. The rates aren't checked against measurements, and an error of 10 kJ/mol changes one 8-fold at 300 °C. The methods share their entropies, whose error can be tenfold too, and isn't in the spread.", "200 °C": {"log10_of_the_rate_per_s": {"ωB97M-V": -9.0, "PBE0-D3(BJ)": -8.1, "r²SCAN-D4": -9.5, "ωB97M(2)": -9.5, "CCSD(T)": -9.0}, "spread_across_methods_in_powers_of_ten": 1.4, "in_ωB97M-V": {"set_by": "the saddle", "ΔH_kJ_per_mol": 128, "log10_of_the_prefactor_of_exp(−ΔH/RT)_per_s": 5.1}}, "300 °C": {"log10_of_the_rate_per_s": {"ωB97M-V": -6.5, "PBE0-D3(BJ)": -5.7, "r²SCAN-D4": -6.6, "ωB97M(2)": -6.9, "CCSD(T)": -6.5}, "spread_across_methods_in_powers_of_ten": 1.1, "in_ωB97M-V": {"set_by": "the saddle", "ΔH_kJ_per_mol": 126, "log10_of_the_prefactor_of_exp(−ΔH/RT)_per_s": 5.0}}, "400 °C": {"log10_of_the_rate_per_s": {"ωB97M-V": -4.7, "PBE0-D3(BJ)": -4.1, "r²SCAN-D4": -4.8, "ωB97M(2)": -5.0, "CCSD(T)": -4.7}, "spread_across_methods_in_powers_of_ten": 1.0, "in_ωB97M-V": {"set_by": "the saddle", "ΔH_kJ_per_mol": 125, "log10_of_the_prefactor_of_exp(−ΔH/RT)_per_s": 5.0}}}, "species": [{"species": "CoCl2", "name": "cobalt dichloride", "formula": "Cl2Co", "spin": "quartet", "⟨S²⟩_in_ωB97M-V": 3.762, "spins_tried": ["doublet", "quartet"], "starts_relaxed": {"by the learned potential": 14, "by DFT, until clearly higher": 7}, "in_PBE0-D3(BJ)": {"bonds_to_the_centre": [{"ligand": "Cl", "count": 2, "distances_Å": {"Co–Cl": 2.078}, "bond_order": 0.7, "relaxed_force_constant_N_per_m": 259, "ligand's_intrinsic_charge_e": -0.57}], "angles_degrees": {"Cl–Co–Cl": [180]}, "centre's_charge_e": {"intrinsic": 1.14, "Bader": 1.13}, "centre's_intrinsic_spin_population": 2.72, "dipole_moment_D": 0.0, "highest_filled_level_eV": -8.91, "orbital_gap_eV": 5.1, "zero_point_energy_kJ_per_mol": 6.2, "entropy_at_298_K_J_per_mol_K": 286, "strongest_harmonic_infrared_bands_[cm⁻¹,km/mol]": [[517, 136]], "atoms_Å": "Co 0.000 0.000 0.000; Cl 1.914 -0.269 0.765; Cl -1.914 0.269 -0.765"}}, {"species": "H2", "name": "hydrogen", "formula": "H2", "smiles": "[H][H]", "spin": "singlet"}, {"species": "CoHCl", "name": "chlorohydridocobalt", "formula": "HClCo", "spin": "quartet", "⟨S²⟩_in_ωB97M-V": 3.758, "spins_tried": ["doublet", "quartet"], "starts_relaxed": {"by the learned potential": 14, "by DFT, until clearly higher": 6}, "in_PBE0-D3(BJ)": {"bonds_to_the_centre": [{"ligand": "H", "count": 1, "distances_Å": {"Co–H": 1.561}, "bond_order": 0.67, "relaxed_force_constant_N_per_m": 207, "ligand's_intrinsic_charge_e": -0.45}, {"ligand": "Cl", "count": 1, "distances_Å": {"Co–Cl": 2.139}, "bond_order": 0.49, "relaxed_force_constant_N_per_m": 227, "ligand's_intrinsic_charge_e": -0.69}], "angles_degrees": {"Cl–Co–H": [180]}, "centre's_charge_e": {"intrinsic": 1.13, "Bader": 1.05}, "centre's_intrinsic_spin_population": 2.96, "dipole_moment_D": 1.61, "highest_filled_level_eV": -8.57, "orbital_gap_eV": 4.65, "zero_point_energy_kJ_per_mol": 17.3, "entropy_at_298_K_J_per_mol_K": 258, "strongest_harmonic_infrared_bands_[cm⁻¹,km/mol]": [[298, 270], [416, 56], [1885, 291]], "atoms_Å": "Co 0.000 0.000 0.000; H -1.216 0.497 0.843; Cl 1.667 -0.680 -1.155"}}, {"species": "HCl", "name": "hydrogen chloride", "formula": "HCl", "smiles": "Cl", "spin": "singlet"}], "notes_on_the_results": {"doubts": ["The DFT code warned of the saddle in CCSD(T) (other roots, reference not lowest), so that method's value is less sure."]}, "run_times": ["search over shapes, conformers and spins, with the learned potential OrbMol-v2, 4 runs (2 to 3 atoms): 9 to 10 s each on 4 vCPUs (AMD EPYC).", "PBE0-D3(BJ) relaxations and vibrations, in the DFT code, 4 runs (2 to 3 atoms): 3 to 777 s each on 4 vCPUs (AMD EPYC).", "single points in four functionals, with PBE0's charges and bond orders, in the DFT code, 5 runs (2 to 5 atoms): 8 to 145 s each on 4 vCPUs (AMD EPYC).", "CCSD(T) in a triple-zeta basis, and MP2 in a quadruple-zeta one, in the DFT code, 4 runs (2 to 3 atoms): 3 to 91 s each on 4 vCPUs (AMD EPYC).", "search for the saddle point, with the learned potential OrbMol-v2 (5 atoms): 56 s on 4 vCPUs (AMD EPYC).", "PBE0-D3(BJ) saddle search and vibrations, in the DFT code (5 atoms): 410 s on 4 vCPUs (AMD EPYC).", "CCSD(T) in a triple-zeta basis, and MP2 in a quadruple-zeta one, in the DFT code, 2 runs (5 atoms): 257 to 300 s each on 8 vCPUs (AMD EPYC)."]}